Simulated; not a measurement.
{"formula": "LaBiCu2O2S2", "space_group": "P4mm", "property": "infrared spectrum", "method": {"name": "r²SCAN, from the harmonic vibrations at Γ and the Born charges", "program": "dft", "known_error": "In our tests of r²SCAN on 200 measured infrared and Raman lines of 41 crystals, half of the frequencies were within 1.6% and nine in ten within 7%, soft ones worst, but no intensity was compared with a measurement."}, "notes": ["By symmetry, the optical modes are 2B1, seen in Raman spectra alone; and 5A1 + 7E, seen in both Raman and infrared spectra.", "Only a few kinds of bond are examined in naming a mode's motion, so it may also stretch others.", "The lines are at their harmonic, transverse frequencies. Stability away from Γ wasn't calculated. Intensities are areas, averaged over directions and for a mole of the formula as it's written. A relative one has the largest as 100, and is null where symmetry forbids the line. Brackets give the direction of the field that is absorbed. Only the main shares of the kinetic energy are given.", "r²SCAN can greatly overstate the polar distortion of a salt of Pb or Bi, and the frequencies and the static permittivity may then be well off.", "The remaining notes are on the crystal's structure and ground state.", "r²SCAN binds monovalent Cu in oxides too weakly against divalent Cu and the metal, by about 0.1 eV for each Cu atom in our test against measurement. So it makes Cu₂O unstable against CuO and Cu, though the real one is stable.", "The ground state's two gaps alone don't show whether spin–orbit coupling has inverted the bands.", "r²SCAN puts Cu's and Ag's filled d levels too high, so such a compound's gap is typically 0.6 to 1.1 eV too narrow, and can close.", "With spin–orbit coupling a gap in r²SCAN is usually too narrow, unless the bands are inverted, so it needn't be nearer the real one than the gap without."], "caution": "Some of these results are doubtful; see the notes after them.", "structure": {"cell": {"a": 3.924, "c": 8.579}, "sites": [["La", "1a", 0, 0, 0], ["Bi", "1b", 0.5, 0.5, 0.2965], ["Cu", "2c", 0.5, 0, 0.6567], ["O", "2c", 0.5, 0, 0.1614], ["S", "1a", 0, 0, 0.5071], ["S", "1b", 0.5, 0.5, 0.8286]], "relaxed_in": "r²SCAN", "starting_structure": "a calculated one from the Open Quantum Materials Database"}, "values": {"infrared_active_lines": 12, "strongest_line_cm-1": 287, "its_intensity_km_per_mol": 2434, "total_intensity_km_per_mol": 6386, "highest_polar_longitudinal_frequency_cm-1": 532, "lines": [{"frequency_cm-1": 48, "symmetry": "E (⊥ c)", "relative_intensity": 2, "raman_active": true, "kinetic_energy": "Cu 66%, Bi 29%"}, {"frequency_cm-1": 61, "symmetry": "E (⊥ c)", "relative_intensity": 10, "raman_active": true, "kinetic_energy": "Cu 68%, S 22%"}, {"frequency_cm-1": 88, "symmetry": "E (⊥ c)", "relative_intensity": 6, "raman_active": true, "kinetic_energy": "La 50%, Bi 23%, Cu 16%"}, {"frequency_cm-1": 89, "symmetry": "B1", "relative_intensity": null, "raman_active": true, "kinetic_energy": "Cu 100%"}, {"frequency_cm-1": 93, "symmetry": "A1 (∥ c)", "relative_intensity": 4, "raman_active": true, "kinetic_energy": "Cu 56%, Bi 23%"}, {"frequency_cm-1": 155, "symmetry": "E (⊥ c)", "relative_intensity": 48, "raman_active": true, "kinetic_energy": "S 73%, La 18%", "motion": "stretches Cu–S"}, {"frequency_cm-1": 165, "symmetry": "A1 (∥ c)", "relative_intensity": 20, "raman_active": true, "kinetic_energy": "S 71%, Cu 21%", "motion": "stretches Cu–S"}, {"frequency_cm-1": 179, "symmetry": "A1 (∥ c)", "relative_intensity": 4, "raman_active": true, "kinetic_energy": "La 61%, Bi 32%"}, {"frequency_cm-1": 237, "symmetry": "E (⊥ c)", "relative_intensity": 13, "raman_active": true, "kinetic_energy": "S 77%, Cu 18%", "motion": "stretches Cu–S"}, {"frequency_cm-1": 281, "symmetry": "A1 (∥ c)", "relative_intensity": 0, "raman_active": true, "kinetic_energy": "S 96%", "motion": "stretches Cu–S"}, {"frequency_cm-1": 287, "symmetry": "E (⊥ c)", "relative_intensity": 100, "raman_active": true, "kinetic_energy": "O 87%", "motion": "stretches Bi–O"}, {"frequency_cm-1": 345, "symmetry": "B1", "relative_intensity": null, "raman_active": true, "kinetic_energy": "O 100%"}, {"frequency_cm-1": 444, "symmetry": "E (⊥ c)", "relative_intensity": 0, "raman_active": true, "kinetic_energy": "O 99%", "motion": "stretches Bi–O"}, {"frequency_cm-1": 457, "symmetry": "A1 (∥ c)", "relative_intensity": 55, "raman_active": true, "kinetic_energy": "O 91%"}]}, "ground_state": {"method": "r²SCAN", "program": "dft", "energy_above_hull_meV_per_atom": 2, "magnetic_order": "none"}, "notes_on_the_results": {"notes": ["The Born charges, as means over directions and each element's atoms, are 4.77 for La, 5.35 for Bi, 0.82 for Cu, −3.38 for O and −2.49 for S. A line's dipole needn't follow from the mean Born charges, since their principal values run from 0.42 to 1.11 for Cu and from −3.99 to −2.73 for O.", "Spin–orbit coupling may invert the bands, and these values, which leave it out, could then be far off."]}, "run_times": {"this_property": ["r²SCAN DFPT Γ-point phonons, permittivity and Born charges with their ground state (8 atoms, 294 k-points, further k-points of its own for the field's response): 53 s on 16 vCPUs (AMD EPYC)."]}}